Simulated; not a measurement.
{"molecule": "Pb(OH)3", "what": "The cross section and rate for the ionisation of trihydroxolead by electrons, with its polarisability, in the gas", "formula": "H3O3Pb", "ligands": {"OH": "hydroxo"}, "about": "Each species is calculated as one molecule in vacuum, in its lowest form found. Molecules are chosen to fill series, and some have never been made.", "series": ["The ions of M(OH)3, in the gas", "The ions of PbX3, in the gas", "The ions of Pb(OH)ₙ, in the gas"], "method": {"structure": "The lowest form found of the neutral, a doublet, from starts that the learned potential OrbMol-v2 proposed. It was relaxed in ωB97X-D3(BJ), in PySCF.", "cross_section": "The binary-encounter-Bethe (BEB) model of Kim and Rudd (Phys. Rev. A 50, 3954), a formula with no fitted constant, on the binding and kinetic energies of Hartree–Fock orbitals from PySCF 2.15.1. Those are in def2-TZVP. The level with the largest share (92%) of the orbital that ωB97X-D3(BJ)'s ion lacks is moved to ωB97M-V's vertical ionisation energy, as is any that lies above that, and the others keep Hartree–Fock's energies, which are often too deep. The rates depend strongly on those levels, so they're rougher than the peak. It's the total over all the ions that a collision gives, but leaves out excitation followed by autoionisation. Orbitals of like energies are listed together. Atoms beyond Ne have that basis uncontracted, and SBKJC core potentials, after Huo and Kim (Chem. Phys. Lett. 319, 576). Ionisation from those cores is left out. Pb's 5d shell would add 13% to PbF2's peak.", "on_G₀W₀'s_levels": "The same sum, on ωB97X-D3(BJ)'s orbitals in that basis, with their binding energies from PySCF's G₀W₀ (density-fitted, by analytic continuation), and with no level moved. Each estimates a band of the photoelectron spectrum, without spin–orbit coupling, though beyond about 20 eV a real band often breaks up into satellites. Levels that DFT puts deeper than 40 eV only keep DFT's energies, and are marked so. A level's make-up is Löwdin's, in the free atoms' orbitals. Each spin has levels of its own, which only roughly stand for the ion's multiplets.", "dipole_and_polarisability": "ωB97M-V without its VV10 term, in PySCF, with all electrons in x2c-TZVPPall and diffuse functions. The polarisability is the electronic part alone, from the dipole in small static fields."}, "checks_against_measurements": ["On 13 measured peak cross sections of main-group molecules (etchants, CO2 and halides of Si, Ga, Ge and Sn), BEB on Hartree–Fock's levels is off by a mean of 1.54 Å² (20.6%), and it misses the limits that were set beforehand (20% in values, 50% in their differences, and 85% of those with the right sign). Its mean signed error is -9.8%, and its largest is 3.71 Å². Its differences between related molecules are 38% off, and 10 of the 11 that are clearly not zero have the right sign. On those 13, BEB on G₀W₀'s levels is off by 22.7%, and misses the limits too. On 7 more (alcohols, oxides of nitrogen and C2H2), which are too few to judge, the two are off by 12.5% and 20.6%, or 16.1% and 19.5% with a rough value for SiMe4.", "The rates, and the cross sections away from the peak, aren't checked.", "On 240 measured photoelectron bands up to 20 eV, of 50 small closed-shell molecules with no metal (matched in order), G₀W₀ is off by a mean of 0.24 eV (1.6%) and at most 1.0 eV, which passes the limit of 3% that was set beforehand. On 58 measured first bands of closed shells, many with heavy atoms, G₀W₀ is off by a mean of 0.15 eV (1.3%) and at most 0.5 eV, which passes the limit of 3% that was set beforehand. Radicals' aren't checked.", "On 16 measured polarisabilities (of hydrides, halides, three metallocenes and OsO4), ωB97M-V is off by a mean of 0.31 Å³ (3.6%), which passes the limit of 6% that was set beforehand, as do its trends. It had no case like this one, so this counts as unchecked."], "vertical_ionisation_energy_eV": {"ωB97M-V": 9.65, "PBE0-D3(BJ)": 9.56, "r²SCAN-D4": 9.43, "B2GP-PLYP-D3(BJ)": 9.47, "CCSD(T)": 9.35}, "Hartree–Fock_orbitals_[binding_eV,kinetic_eV,electrons]": [[10.8, 37.5, 1, "moved to the ionisation energy"], [11.8, 48.8, 2], [13.1, 59.7, 2], [13.5, 51.7, 1], [13.5, 60.9, 2], [14.2, 54.7, 1], [14.6, 59.0, 2], [15.4, 51.3, 1], [16.1, 54.0, 1], [17.3, 50.6, 2], [17.7, 51.5, 2], [18.9, 34.5, 1], [19.9, 34.0, 1], [34.7, 71.1, 3], [35.7, 73.7, 3], [559.4, 794.5, 6]], "BEB_cross_section_Å²": {"10 eV": 0.0221, "12 eV": 0.17, "15 eV": 0.784, "20 eV": 2.45, "30 eV": 5.21, "50 eV": 7.7, "70 eV": 8.48, "100 eV": 8.55, "200 eV": 7.16, "500 eV": 4.39, "1000 eV": 2.7}, "its_peak": {"eV": 86, "Å²": 8.61}, "BEB_rate_coefficient_for_Maxwellian_electrons_m³_per_s": {"kT = 2 eV": {"value": 1.3e-16, "with_the_methods'_highest_and_lowest_ionisation_energies": [1.3e-16, 1.4e-16]}, "kT = 3 eV": {"value": 1.2e-15, "with_the_methods'_highest_and_lowest_ionisation_energies": [1.2e-15, 1.3e-15]}, "kT = 5 eV": {"value": 8.8e-15, "with_the_methods'_highest_and_lowest_ionisation_energies": [8.8e-15, 9e-15]}, "kT = 10 eV": {"value": 5.1e-14, "with_the_methods'_highest_and_lowest_ionisation_energies": [5.1e-14, 5.2e-14]}}, "on_G₀W₀'s_levels": {"G₀W₀_levels_[binding_eV,kinetic_eV,electrons,make-up]": [[9.6, 46.7, 1, "55% O 2p, 26% Pb 6s"], [11.1, 57.5, 2, "95% O 2p"], [11.5, 59.5, 4, "96% O 2p"], [11.8, 50.8, 1, "85% O 2p"], [12.2, 51.4, 1, "85% O 2p"], [12.4, 58.6, 2, "92% O 2p"], [13.9, 55.0, 1, "69% O 2p"], [14.3, 55.1, 1, "68% O 2p"], [15.9, 52.2, 4, "71% O 2p"], [17.6, 31.7, 1, "51% O 2p, 41% Pb 6s"], [18.0, 30.4, 1, "48% O 2p, 45% Pb 6s"], [29.7, 72.0, 3, "74% O 2s"], [30.3, 73.2, 3, "75% O 2s"], [522.8, 793.9, 6, "100% O 1s", "DFT's"]], "BEB_cross_section_Å²": {"10 eV": 0.0191, "12 eV": 0.269, "15 eV": 1.41, "20 eV": 3.57, "30 eV": 6.62, "50 eV": 9.37, "70 eV": 10.1, "100 eV": 10.1, "200 eV": 8.33, "500 eV": 5.05, "1000 eV": 3.1}, "its_peak": {"eV": 82, "Å²": 10.2}, "BEB_rate_coefficient_for_Maxwellian_electrons_m³_per_s": {"kT = 2 eV": 2.1e-16, "kT = 3 eV": 1.8e-15, "kT = 5 eV": 1.3e-14, "kT = 10 eV": 6.7e-14}, "agreement": "Its first level, at 9.65 eV, is within 1% of ωB97M-V's vertical ionisation energy without its spin–orbit shift. Its peak is 19% above that on Hartree–Fock's levels, and its rate at kT = 3 eV is 55% above theirs."}, "in_ωB97M-V": {"dipole_moment_D": 1.85, "mean_polarisability_Å³": 9.55}, "atoms_in_ωB97X-D3(BJ)_Å": "Pb 0.000 0.000 0.000; O 0.621 -1.019 1.710; H 0.198 -0.640 2.490; O 1.696 0.164 -1.202; H 2.275 -0.594 -1.059; O -0.429 1.944 0.620; H -0.156 2.572 -0.059", "run_times": ["ωB97X-D3(BJ) relaxations of a neutral species, with its vibrations, and its single points in four functionals and with spin–orbit coupling, and its ions at that structure, its Hartree–Fock orbitals and its dipole in small fields, in PySCF (7 atoms): 443 s on 4 vCPUs (AMD EPYC).", "ωB97X-D3(BJ) single points of a neutral and its cation, with the neutral's Hartree–Fock orbitals and G0W0 levels, in PySCF (7 atoms): 50 s on 4 vCPUs (AMD EPYC)."]}